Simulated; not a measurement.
{"formula": "PuRhBi", "space_group": "Pnma", "property": "band gap", "method": {"name": "HSE06, without phonons or spin–orbit coupling", "program": "dft", "known_error": "In our tests HSE06 closed several narrow gaps, of up to 0.3 eV, and an optical one of 0.75 eV. A zero can also be false where the real crystal has a lower symmetry."}, "notes": ["The run keeps the crystal's symmetry, so it could miss a gap that needs orbitals or charges to order.", "The remaining notes are on the crystal's structure and ground state.", "A partly filled 5f shell has several states in r²SCAN, and a calculation can end in one that is up to 0.1 eV per atom above the lowest, with another gap and another ranking of the magnetic orders. In our tests, r²SCAN's volumes for metals with moments on plutonium ran from 6% too small to 10% too large.", "The ground state's moments on plutonium are the spins alone, without the orbital moments that spin–orbit coupling brings. The real moments on plutonium, and their order, may be quite different, and in many such metals they vanish.", "DFT can miss strong correlation in the 5f bands of plutonium, so the real states at the Fermi level may be quite different.", "r²SCAN can give a metal moments that are too large, or that the real one lacks, and can choose the wrong order."], "caution": "The crystal's structure or ground state is in some doubt; see the notes after the results.", "values": {"band_gap_eV": 0.0}, "structure": {"cell": {"a": 7.371, "b": 4.838, "c": 7.814}, "sites": [["Pu", "4c", 0.0159, 0.25, 0.1929], ["Rh", "4c", 0.2817, 0.25, 0.9325], ["Bi", "4c", 0.1785, 0.25, 0.5938]], "relaxed_in": "r²SCAN", "starting_structure": "a calculated one, made by putting other elements into a structure from the Materials Project or the Crystallography Open Database and relaxing it with the learned potential PET-OMat"}, "ground_state": {"method": "r²SCAN", "program": "dft", "energy_above_hull_meV_per_atom": 0, "band_gap_eV": 0.0, "band_gap_with_spin_orbit_eV": 0.0, "magnetic_order": "antiferromagnetic"}, "notes_on_the_results": {"notes": ["The remaining notes are on the crystal's structure and ground state.", "In its magnetic order, a distortion strains the crystal by up to 0.2% and shifts atoms by up to 0.01 Å, which is averaged out in the structure that is given."]}, "run_times": {"this_property": ["HSE06 single point with band energies, 2 runs (24 atoms, 30 k-points, bands at 12 k-points, spin-polarised): 61 min to 2.1 h each on 32 vCPUs (Intel Xeon).", "PBEsol+U single point, 3 runs (24 atoms, 4 k-points, spin-polarised): 81 s to 2.1 min each on 4 vCPUs (Intel Xeon), summing to 4.8 min.", "PBEsol+U search for the lowest filling of the orbitals (24 atoms, 4 k-points, spin-polarised, light settings): 13 min on 4 vCPUs (Intel Xeon).", "Together these used 102 vCPU-hours."]}}